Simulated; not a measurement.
{"formula": "NbSe3", "space_group": "P2_1/m", "property": "the elastic constants, and the bulk, shear and Young's moduli, in a hybrid", "method": {"name": "small strains in a hybrid, starting from the crystal as relaxed in B3LYP", "program": "dft", "run_in": "B3LYP", "as_run": ["There are no reliable elastic constants in B3LYP. By its stresses some strain costs next to nothing, or lowers the energy. That shows little in a magnet with next to no gap, since in our tests of HSE06 this calculation made 3 of 14 such crystals seem unstable, bcc Fe and fcc Ni among them."], "in_general": "The crystal is strained slightly along each independent direction, in the hybrid that relaxed it and its own magnetic order. Each cell's atoms are relaxed on a coarse k-mesh, and r²SCAN's change of stress on a fine one corrects for that, except in a magnetic or correlated insulator, or where a strain nearly closes r²SCAN's gap. The moduli are Hill's means at 0 K. The DFT code relaxes the crystal and each strained cell's atoms, and gives the stresses. Our own scripts combine them and fit the constants.", "caveats": ["Those differ slightly, which adds to the error of any difference between the runs, and can by itself fail a check."]}, "caution": "Some of these results are doubtful; see the notes after them.", "structure": {"cell": {"a": 14.264, "b": 3.565, "c": 18.329, "beta": 121.75}, "sites": [["Nb", "2e", -0.0062, 0.25, 0.3888], ["Nb", "2e", 0.3916, 0.25, 0.0357], ["Nb", "2e", 0.34, 0.25, 0.7121], ["Se", "2e", 0.1072, 0.25, 0.5681], ["Se", "2e", 0.4936, 0.25, 0.2119], ["Se", "2e", 0.447, 0.25, 0.91], ["Se", "2e", 0.6675, 0.25, 0.3964], ["Se", "2e", 0.8468, 0.25, 0.5782], ["Se", "2e", 0.7734, 0.25, 0.2548], ["Se", "2e", 0.7585, 0.25, 0.0741], ["Se", "2e", 0.7264, 0.25, 0.9346], ["Se", "2e", 1.0061, 0.25, 0.721]], "relaxed_in": "B3LYP", "starting_structure": "a measured one from the Crystallography Open Database"}, "values": {"bulk_modulus_in_GPa": null, "shear_modulus_in_GPa": null, "Young's_modulus_in_GPa": null}, "notes_on_the_results": {"notes": ["There are no reliable elastic constants in B3LYP. By its stresses some strain costs next to nothing, or lowers the energy. That shows little in a magnet with next to no gap, since in our tests of HSE06 this calculation made 3 of 14 such crystals seem unstable, bcc Fe and fcc Ni among them.", "A linear fit to the stresses all the same gives, in GPa, C₁₁ = 0.3, C₁₂ = 0.5, C₁₃ = 2.6, C₂₂ = 102, C₂₃ = 8.6, C₃₃ = 29.8, C₄₄ = 19.0, C₅₅ = 2.6, C₆₆ = 1.8, C₁₅ = 0.7, C₂₅ = 2.6, C₃₅ = 8.9, C₄₆ = 5.7 (atoms relaxed under strains of about 2%, x along a and y in the plane of a and b). By those the crystal would be mechanically unstable. These numbers may be far off, and don't count as results."], "on_the_method": {"caveats": ["Its layers, chains or molecules are all but unbound in this functional, so its volume probably depends on where the relaxation stopped."]}}, "run_times": {"this_calculation": ["r²SCAN relaxation in a fixed cell for the elastic constants, 18 runs (24 atoms, 156 k-points, spin-polarised): from 16 min (9 steps) to 95 min (8 steps) on 16 vCPUs, summing to 14 h.", "B3LYP relaxation in a fixed cell for the elastic constants, 6 runs (24 atoms, 6 k-points, spin-polarised): from 15 min to 55 min (both of those: 5 steps) on 32 vCPUs, summing to 3.4 h.", "B3LYP relaxation in a fixed cell for the elastic constants, 3 runs (24 atoms, 6 k-points, spin-polarised): from 62 min (5 steps) to 1.8 h (10 steps) on 16 vCPUs, summing to 4.1 h.", "r²SCAN single point for the elastic constants, 18 runs (24 atoms, 6 k-points, spin-polarised): 19 to 35 s each on 4 vCPUs (AMD EPYC), summing to 9.0 min.", "r²SCAN single point for the elastic constants, 18 runs (24 atoms, 156 k-points, spin-polarised): 3.0 to 16 min each on 16 vCPUs, summing to 2.4 h.", "Together these used 432 vCPU-hours."]}}